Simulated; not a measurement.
{"formula": "As2S3", "space_group": "P-1", "property": "point defect", "of": {"defect": "F on S's site", "site": ["S", "2i", 0.311, 0.7761, 0.6228]}, "method": {"name": "HSE06 supercell at one k-point, with the atoms held where r²SCAN+rVV10 left them after a search in PBEsol, and corrected for its size", "program": "VASP 6.6.1, with our DFT code for the band gap and the permittivities, and pydefect 0.10.1 for the correction", "known_error": "Twenty donors' levels were 0.13 eV from measured ones on average, but the eight deeper than 0.1 eV were 0.3 off and the worst 1.2."}, "notes": ["Only the nearest neighbours are listed, so longer bonds may be left out.", "The remaining notes are on the crystal's structure and ground state.", "A real form can lie above another if it is made at high pressure or temperature. DFT can also misrank two forms, as r²SCAN puts rutile above anatase, and hcp Co above bcc.", "The gap in r²SCAN+rVV10 is typically 20 to 30% too narrow, by our tests."], "caution": "Some of these results are doubtful; see the notes after them.", "values": {"host_band_gap_eV": 2.64, "stable_charges": [1, 0, -1], "transition_levels": [{"charges": "+1/0", "above_valence_band_eV": 0.96, "below_conduction_band_eV": 1.68}, {"charges": "0/-1", "above_valence_band_eV": 1.4, "below_conduction_band_eV": 1.23}]}, "structure": {"cell": {"a": 5.759, "b": 8.807, "c": 10.266, "alpha": 77.9, "beta": 76.19, "gamma": 89.85}, "sites": [["As", "2i", 0.0648, 0.1369, 0.3318], ["As", "2i", 0.1881, 0.8271, 0.1626], ["As", "2i", 0.3766, 0.6764, 0.8339], ["As", "2i", 0.3911, 0.3616, 0.6723], ["S", "2i", 0.0543, 0.2759, 0.6262], ["S", "2i", 0.0985, 0.0804, 0.1213], ["S", "2i", 0.2475, 0.4236, 0.881], ["S", "2i", 0.2427, 0.3802, 0.2523], ["S", "2i", 0.311, 0.7761, 0.6228], ["S", "2i", 0.4986, 0.1182, 0.7556]], "relaxed_in": "r²SCAN+rVV10", "starting_structure": "a measured one from the Crystallography Open Database"}, "ground_state": {"method": "r²SCAN+rVV10", "program": "our DFT code", "energy_above_hull_meV_per_atom": 6, "magnetic_order": "none"}, "notes_on_the_results": {"notes": ["Charges from +1 to −1 were calculated, in a supercell of 60 atoms whose images lie 10.5 Å apart. There, at one mean-value k-point, away from Γ, VASP relaxed eleven defect structures with PBEsol, and then, with r²SCAN+rVV10, the best at each charge that the defect held. A relaxation stops, often at its first step in the second functional, once it is predicted to gain under 4 meV more in the first or 8 meV in the second, and that gain is counted. One that runs out of steps may have up to 50 meV left. The size correction (after Kumagai and Oba) uses a static permittivity of 5.6 to 9.5 by axis. Of three sites it is on the one that is lowest at a charge of +1, by 0.12 and 0.18 eV in PBEsol. Its other charges were started only there, and on another site its levels may differ. Of the six sites that S has, only three were calculated.", "VASP then ran HSE06 on three of the defect's structures and on the perfect cell, with the atoms held. Those are the states that were stable in r²SCAN or might become so, and the hybrid hasn't tested any other charge. The valence-band top is the perfect cell's highest level, moved by r²SCAN's step from its k-point to the true top, and the gap of 2.6 eV is HSE06's by our DFT code.", "As the Fermi level rises through the gap, the defect's charge goes from +1 to 0, then −1. (+1/0) lies 0.96 eV above the valence-band top and 1.68 eV below the conduction-band bottom. (0/−1) lies 1.40 eV above the valence-band top and 1.23 eV below the conduction-band bottom.", "Counting from the valence-band top, the study from r²SCAN+rVV10's energies, in the same gap, has (+1/0) at 0.93 eV; (0/−1) at 1.22 eV.", "At a charge of +1, it has 1 As at 1.79 Å, where S had 2 As at 2.28 Å (of which 1 As is now 2.88 Å away), and lies 0.7 Å off the site, and one As atom has moved 0.9 Å away from the defect's site. At a charge of 0, with one unpaired electron and 71% of the atoms' spin on one As, it has 1 As at 1.79 Å, where S had 2 As at 2.28 Å (of which 1 As is now 3.13 Å away), and lies 1.0 Å off the site. At a charge of −1, it has 1 As at 2.01 Å, where S had 2 As at 2.28 Å (of which 1 As is now 3.08 Å away), and lies 1.4 Å off the site, and one As atom has moved 1.2 Å towards the defect's site.", "HSE06 often makes so wide a gap too narrow, by a few tenths of an eV or, in the widest, by over 2 eV, so levels may lie further from one edge or both than is given, and one just inside the true gap may be missed.", "The remaining notes are on the crystal's structure and ground state.", "The crystal lies 6 meV per atom above another structure of this formula, a measured one (COD 9008211) in space group P2_1/c."]}, "run_times": {"this_property": ["Our DFT code, r²SCAN single point (20 atoms, 24 k-points): 14 s on 4 vCPUs (AMD EPYC).", "Our DFT code, r²SCAN single point (20 atoms, 84 k-points): 11 s on 16 vCPUs (AMD EPYC).", "Our DFT code, r²SCAN single point with band energies, 4 runs (20 atoms): from 8 s (24 k-points, bands at 30 k-points) to 17 s (24 k-points, bands at 85 k-points) on 16 vCPUs (AMD EPYC), summing to 44 s.", "Our DFT code, HSE06 single point with band energies (20 atoms, 24 k-points, bands at 3 k-points): 2.2 min on 32 vCPUs (AMD EPYC).", "Our DFT code, r²SCAN DFPT Γ-point phonons, permittivity and Born charges with their ground state (20 atoms, 36 k-points, further k-points of its own for the field's response): 1.7 min on 16 vCPUs (AMD EPYC).", "pydefect, finite-size charge corrections, 12 runs: 2 to 3 s each on 4 vCPUs, summing to 26 s.", "Its runs, timed or not, include those on the perfect crystal, and the semilocal search for the defect's structures."]}}